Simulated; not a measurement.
{"formula": "Ba3UZrS6", "space_group": "R-3c", "property": "refractive index and optical absorption", "method": {"name": "r²SCAN+rVV10 by independent particles, moved to HSE06's gap, without excitons, local fields, phonons or spin–orbit coupling", "program": "dft", "known_error": "We have no test on magnets, and in our tests on 54 other crystals with direct gaps over 1.2 eV, it missed the refractive index measured below the gap by 3% on average."}, "notes": ["Spin–orbit coupling, which is left out, splits a partly filled f shell, and may change the gap and this spectrum markedly.", "The onsets share the error of HSE06's gap. We have no test on such magnets, and in our tests on four magnetic dioxides of actinides HSE06 missed the measured gap by 0.3 eV on average.", "The remaining notes are on the crystal's structure and ground state.", "A partly filled 5f shell has several states in r²SCAN, and a calculation can end in one that is up to 0.1 eV per atom above the lowest, with another gap and another ranking of the magnetic orders.", "The ground state's moments on uranium are the spins alone, without the orbital moments that spin–orbit coupling brings. The real moments on uranium, and their order, may be quite different, or they may vanish.", "r²SCAN puts the filled 5f levels of uranium too high and the empty ones too low, so the real gap may be much wider than r²SCAN's.", "r²SCAN+rVV10 can choose the wrong magnetic order, or give one to a crystal that really has none."], "caution": "Some of these results are doubtful; see the notes after them.", "values": {"refractive_index_at_long_wavelengths": 3.21, "electronic_permittivity": 10.3, "refractive_index_at_589_nm": 2.02, "refractive_index_at_589_nm_by_polarisation": {"across c": 2.31, "along c": 1.58}, "birefringence_at_long_wavelengths": 1.235, "birefringence_at_589_nm": 0.763, "abbe_number": null, "onset_of_direct_absorption_at_1_per_μm_eV": 0.87, "onset_above_band_gap_eV": 0.25, "onset_of_direct_absorption_at_10_per_μm_eV": 0.94, "direct_absorption_at_589_nm_per_μm": 14, "efficiency_of_an_ideal_solar_cell_0.5_μm_thick_by_direct_absorption_percent": 16.3}, "structure": {"cell": {"a": 12.205, "c": 13.667}, "sites": [["Ba", "18e", 0.3745, 0, 0.25], ["U", "6a", 0, 0, 0.25], ["Zr", "6b", 0, 0, 0], ["S", "36f", 0.0252, 0.1828, 0.387]], "relaxed_in": "r²SCAN+rVV10", "starting_structure": "a guess, made by putting other elements into another crystal's structure, and relaxing or resizing it with learned potentials"}, "ground_state": {"method": "r²SCAN+rVV10", "program": "dft", "energy_above_hull_meV_per_atom": 0, "magnetic_order": "ferrimagnetic", "kind_of_order_is_decided_in_this_method": false}, "notes_on_the_results": {"notes": ["Every transition is moved up by 0.46 eV, which makes the least direct gap 0.80 eV, as in HSE06. The band gap in HSE06 is 0.61 eV, and without phonons nothing is absorbed between the two.", "The transition across r²SCAN+rVV10's least direct gap is weak: its Kane energy 2|p|²/m is 0.04 eV, as a mean over polarisations (0.03 across c and 0.05 along c). That is summed over the 2 transitions within about 0.03 eV of the lowest. The first transition at that point whose mean Kane energy is 1 eV or more lies 1.20 eV higher.", "The polarisations' onsets lie close together: their spread, from where one reaches 1 per μm to where all do, is 0.01 eV.", "Up to 8 eV, the mean ε₂, smoothed by 0.1 eV, has peaks of 12 at 1.1 eV and 8.1 at 7.1 eV.", "Light of 589 nm lies above the direct gap, so the index there is the real part of a complex one, which we haven't tested and which can change fast with the wavelength. The mean index rises by 0.1072 from 656 to 486 nm, for an Abbe number of 9.5, which doesn't count, since the crystal absorbs at or near those wavelengths.", "Sunlight (AM1.5G) offers 61.8 mA/cm² above the band gap of 0.61 eV, of which a film 500 nm thick on a mirror, with no reflection at its front, absorbs 52.3 by direct transitions. With only the radiative loss of a perfect absorber with that gap, a film's efficiency would be 16.3%. That is as uncertain as the absorption near the edge.", "The shift exceeds the gap that it corrects, so the strength of the absorption near the edge is uncertain. Where that absorption is strong, the index is uncertain too, even at long wavelengths. In a magnet one shift for all transitions is crude, and those within an ion's own shell, which colour many such crystals, are missing. Its magnetic order, with its orbitals, has less symmetry than the given structure, and so adds to any difference between polarisations. Domains, or warmth, would average that part out. With uranium, spin–orbit coupling could lower the edge by anything from almost nothing to about 1.2 eV, and no value from this spectrum is corrected for that. If p, d or f levels of uranium form a band edge, spin–orbit coupling mixes them, which can brighten a weak or forbidden transition, though not one that parity forbids. r²SCAN+rVV10 misplaces the f levels of uranium, so the transitions from or to them are unreliable.", "The order of its spins splits polarisations that the given structure makes alike, so the spread of the onsets is unsure, and the birefringence may owe something to that order.", "The remaining notes are on the crystal's structure and ground state.", "The magnetic order is undecided, since the states that were compared may fill their orbitals differently. Its opposed U moments are equal, as in an antiferromagnet, and it counts as ferrimagnetic only because the cell that was calculated lacks the symmetry that relates their sites in the structure that is given.", "In its magnetic order, a distortion shifts atoms by up to 0.02 Å, which is averaged out in the structure that is given.", "The ground state's band edges weren't searched for again with spin–orbit coupling, so its gap with that may be too wide."]}, "run_times": {"this_property": ["HSE06 single point with band energies, 3 runs (44 atoms, 4 k-points, spin-polarised): from 30 min (bands at 5 k-points) to 35 min (bands at 8 k-points) on 32 vCPUs, summing to 98 min.", "PBEsol+U single point, with its SCF unconverged, 2 runs (44 atoms, 4 k-points, spin-polarised): 12 to 22 min each on 4 vCPUs (Intel Xeon).", "PBEsol+U single point (44 atoms, 4 k-points, spin-polarised): 3.4 min on 16 vCPUs (AMD EPYC).", "PBEsol+U single point (44 atoms, 4 k-points, spin-polarised): 94 s on 4 vCPUs (Intel Xeon).", "PBEsol+U search for the lowest filling of the orbitals (44 atoms, 4 k-points, spin-polarised, light settings): 1.9 min on 16 vCPUs (AMD EPYC).", "r²SCAN+rVV10 single point with independent-particle optics (44 atoms, 45 k-points, 338 empty bands, k·p interpolation between the k-points, spin-polarised): 2.1 h on 32 vCPUs (Intel Xeon).", "r²SCAN+rVV10 single point with independent-particle optics (44 atoms, 45 k-points, 1 k-point for the optics, 183 empty bands, spin-polarised): 18 min on 16 vCPUs (Intel Xeon).", "Together these used 128 vCPU-hours."]}}